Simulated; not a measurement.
{"formula": "NbRh4Ga3", "space_group": "Pmma", "property": "orbital make-up of the electronic states", "method": {"name": "r²SCAN, with Löwdin's projections of the states", "program": "our DFT code", "known_error": "In our tests on 61 crystals, our DFT code and VASP agreed within 0.05 eV on a centre and 1 point on a share nine times in ten, but another choice of orbitals often changes a share by 10 to 60% of itself, and typically moves a centre by 0.1 eV, or by 0.3 for an early metal's d and 0.7 for a metal's p."}, "notes": ["Our DFT code projects the states on free atoms' orbitals, made orthogonal by Löwdin's method, and our own script averages over energy, so counts and shares are approximate.", "A shell's centre is the mean energy of the middle 80% of its filled states, over all its element's atoms, and its marks are the means around their 10% and 90% points. Its count includes its share of the bonds, so a formally empty shell has one too.", "Energies are from the Fermi level, and states are counted down to −12 eV, or −17 for Nb 4d, Ga 4s and Ga 4p. A shell may have gaps between its marks, so its centre is a mean and needn't be a level. Weight in a distant band can pull a mark far out, and the centre too.", "Densities of states are of both spins, and are converged to about 5%, except beside narrow peaks and in dips. Those at the Fermi level are averaged over about 0.1 eV, so beside a steep edge they take in its tail.", "The rest of the states lies in shells that aren't named, such as most elements' outer s, or in no orbital, as between the atoms. Most metals' empty p shells aren't projected on, so their neighbours' counts and shares take in part of that weight."], "structure": {"cell": {"a": 8.816, "b": 5.803, "c": 4.458}, "sites": [["Nb", "2a", 0, 0, 0], ["Rh", "4h", 0, 0.2543, 0.5], ["Rh", "4k", 0.25, 0.2574, 0.0625], ["Ga", "2b", 0, 0.5, 0], ["Ga", "2e", 0.25, 0, 0.5489], ["Ga", "2f", 0.25, 0.5, 0.5533]], "relaxed_in": "r²SCAN", "starting_structure": "a calculated one from the Alexandria database"}, "values": {"filled_shells": {"Nb 4d": {"electrons_per_atom": 4.0, "centre_eV": -3.68, "lower_mark_eV": -6.2, "upper_mark_eV": -0.9}, "Rh 4d": {"electrons_per_atom": 8.3, "centre_eV": -3.19, "lower_mark_eV": -5.3, "upper_mark_eV": -1.3}, "Ga 4s": {"electrons_per_atom": 1.0, "centre_eV": -7.9, "lower_mark_eV": -9.9, "upper_mark_eV": -3.5}, "Ga 4p": {"electrons_per_atom": 2.1, "centre_eV": -4.36, "lower_mark_eV": -7.9, "upper_mark_eV": -1.4}}, "states_at_the_fermi_level_per_eV_per_atom": 0.54, "mean_states_per_eV_per_atom_in_ranges_from_the_fermi_level": {"−1.5 to 0 eV": 0.43, "−0.3 to 0 eV": 0.46, "0 to 0.3 eV": 0.49, "0 to 1.5 eV": 0.64}, "shares_at_the_fermi_level_percent": {"Rh 4d": 57, "Nb 4d": 19, "Ga 4p": 15, "Ga 4s": 1, "the rest": 7}, "states_at_the_fermi_level_per_eV_per_atom_of_its_element": {"Nb 4d": 0.83, "Rh 4d": 0.62, "Ga 4s": 0.017, "Ga 4p": 0.22}}, "ground_state": {"method": "r²SCAN", "program": "our DFT code", "energy_above_hull_meV_per_atom": 44, "magnetic_order": "none"}, "notes_on_the_results": {"notes": ["Within 1.5 eV of the Fermi level the density of states, per eV and atom and averaged over about 0.1 eV, is highest (0.89) at +1.45 eV. Within 1.5 eV of the Fermi level it is lowest (0.31) at +0.30 eV."]}, "run_times": {"this_property": ["Our DFT code, r²SCAN single point with density of states (16 atoms, 192 k-points, 1,440-point k-mesh for the density of states): 1.8 min on 16 vCPUs (Intel Xeon)."]}}